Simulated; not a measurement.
{"formula": "BeC4O4·4H2O", "space_group": "Cmcm", "property": "orbital make-up of the electronic states", "method": {"name": "r²SCAN+rVV10, with Löwdin's projections of the states", "program": "our DFT code", "known_error": "In our tests on 61 crystals, our DFT code and VASP agreed within 0.05 eV on a centre and 1 point on a share nine times in ten, but another choice of orbitals often changes a share by 10 to 60% of itself, and typically moves a centre by 0.1 eV, or by 0.3 for an early metal's d and 0.7 for a metal's p."}, "notes": ["Our DFT code projects the states on free atoms' orbitals, made orthogonal by Löwdin's method, and our own script averages over energy, so counts and shares are approximate.", "A shell's centre is the mean energy of the middle 80% of its filled states, over all its element's atoms, and its marks are the means around their 10% and 90% points. Its count includes its share of the bonds, so a formally empty shell has one too.", "Energies are from the valence-band top, and states are counted down to −12 eV. A shell may have gaps between its marks, so its centre is a mean and needn't be a level. Weight in a distant band can pull a mark far out, and the centre too.", "The shares of the highest filled and the lowest empty state are means over any states that are degenerate with them. Those within 0.3 eV can differ, since a flatter band nearby can outweigh that state.", "The rest of the states lies in shells that aren't named, such as most elements' outer s, or in no orbital, as between the atoms.", "The remaining notes are on the crystal's structure and ground state.", "In a crystal of molecules, the gap in r²SCAN+rVV10 was typically 35 to 45% narrower than by G₀W₀ in our tests."], "caution": "Some of these results are doubtful; see the notes after them.", "values": {"filled_shells": {"H 1s": {"electrons_per_atom": 0.4, "centre_eV": -7.24, "lower_mark_eV": -8.5, "upper_mark_eV": -4.5}, "C 2p": {"electrons_per_atom": 2.3, "centre_eV": -4.47, "lower_mark_eV": -10.2, "upper_mark_eV": -0.6}, "O 2p": {"electrons_per_atom": 4.9, "centre_eV": -3.51, "lower_mark_eV": -7.7, "upper_mark_eV": -0.9}}, "shares_within_0.3_eV_of_the_valence_band_top_percent": {"O 2p": 60, "C 2p": 38, "H 1s": 1, "the rest": 1}, "shares_within_0.3_eV_of_the_conduction_band_bottom_percent": {"C 2p": 63, "O 2p": 33, "the rest": 3}, "shares_of_the_highest_filled_state_percent": {"O 2p": 65, "C 2p": 34, "the rest": 1}, "shares_of_the_lowest_empty_state_percent": {"C 2p": 64, "O 2p": 34, "the rest": 3}}, "structure": {"cell": {"a": 10.047, "b": 6.48, "c": 12.57}, "sites": [["Be", "4c", 0, 0.1697, 0.25], ["H", "16h", 0.0829, -0.0158, 0.1083], ["H", "16h", 0.1817, 0.35, 0.1849], ["C", "8e", 0.2951, 0, 0], ["C", "8e", 0.4399, 0, 0], ["O", "8f", 0, 0.0405, 0.1399], ["O", "8g", 0.138, 0.2953, 0.25], ["O", "16h", 0.2374, 0.0724, 0.5806]], "relaxed_in": "r²SCAN+rVV10", "starting_structure": "a calculated one from the Materials Cloud three-dimensional crystals database, as copied in the data set Massive Atomic Diversity"}, "ground_state": {"method": "r²SCAN+rVV10", "program": "our DFT code", "energy_above_hull_meV_per_atom": 150, "magnetic_order": "none"}, "notes_on_the_results": {"notes": ["What a shell has below the lowest energy that is counted, as in the 2s bands of N, O and F, is left out, so its count can be short. That limit may run through a band here, so the marks and centres of C 2p may depend on it."]}, "run_times": {"this_property": ["Our DFT code, r²SCAN+rVV10 single point with density of states (42 atoms, 75 k-points, 500-point k-mesh for the density of states): 78 s on 16 vCPUs (Intel Xeon)."]}}